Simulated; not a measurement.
{"formula": "BaNiCr2O8", "space_group": "R-3", "property": "electric field gradients and quadrupole couplings", "method": {"name": "r²SCAN+U (U = 2.4 eV on Ni and 1 eV on Cr)", "program": "our DFT code", "known_error": "In our tests on 74 crystals, none a known magnet or with a U, 83 quadrupole couplings lay typically 10% from the measured ones, but small ones can be far off, and in four salts with nearly degenerate d orbitals Fe's Mössbauer splittings were mostly 1.6 to 3 times too large."}, "notes": ["The gradients are for atoms at rest. Vzz is the tensor's principal value of largest size. A coupling is the size of eQVzz/h, for the isotope's tabulated quadrupole moment Q (Stone, IAEA, INDC(NDS)-0833, 2021). A site's number counts its element's sites in the structure's order.", "The gradient at Ni is less sure than the known error says. In our repeats of gradients over 0.3 × 10²¹ V/m² that passed our other checks, our DFT code's and VASP's sizes differed by over a quarter at 17 of 48 sites of Ni and 12 of 44 of Ir, against 4% of all others.", "The gradients are those of the magnetic state, whose order, uneven filling of the orbitals or slight distortion can give a site a gradient or an asymmetry that the structure's symmetry forbids. Where it makes a site's atoms differ, the largest is given. An NQR line leaves out the hyperfine field of that order, which would split it.", "The remaining notes are on the crystal's structure and ground state.", "In our tests on oxides of divalent Mn or Ni, the gap in r²SCAN with a U was mostly too narrow, by up to 1.8 eV.", "r²SCAN+U can choose the wrong magnetic order, or give one to a crystal that really has none."], "caution": "The crystal's structure or ground state is in some doubt; see the notes after the results.", "structure": {"cell": {"a": 5.009, "c": 21.837}, "sites": [["Ba", "3a", 0, 0, 0], ["Ni", "3b", 0, 0, 0.5], ["Cr", "6c", 0, 0, 0.2427], ["O", "6c", 0, 0, 0.318], ["O", "18f", 0.0106, 0.3618, 0.8879]], "relaxed_in": "r²SCAN+U (U = 2.4 eV on Ni and 1 eV on Cr)", "starting_structure": "a calculated one from the Alexandria database"}, "values": {"sites": {"Ba": {"Vzz_1e21_V_per_m2": 3.1, "asymmetry": 0.0, "isotope": "137Ba", "quadrupole_coupling_size_MHz": 17.7, "highest_NQR_line_MHz": 8.84}, "Ni": {"Vzz_1e21_V_per_m2": 0.079, "asymmetry": 0.0, "isotope": "61Ni", "quadrupole_coupling_size_MHz": 0.309, "highest_NQR_line_MHz": 0.154}, "Cr": {"Vzz_1e21_V_per_m2": 2.59, "asymmetry": 0.0, "isotope": "53Cr", "quadrupole_coupling_size_MHz": 9.41, "highest_NQR_line_MHz": 4.7}, "O1": {"Vzz_1e21_V_per_m2": 3.54, "asymmetry": 0.0, "Vzz_axis": "along c (towards a neighbouring Cr)", "isotope": "17O", "quadrupole_coupling_size_MHz": 2.19, "highest_NQR_line_MHz": 0.657}, "O2": {"Vzz_1e21_V_per_m2": 3.67, "asymmetry": 0.29, "Vzz_axis": "at 14° to its shortest bond (to Cr)", "isotope": "17O", "quadrupole_coupling_size_MHz": 2.27, "highest_NQR_line_MHz": 0.671}}}, "ground_state": {"method": "r²SCAN+U", "program": "our DFT code", "energy_above_hull_meV_per_atom": 31, "magnetic_order": "ferromagnetic", "kind_of_order_is_decided_in_this_method": false}, "notes_on_the_results": {"notes": ["By Löwdin's projections, O1's p orbital along the axis of Vzz holds 1.50 electrons, and the two across it 1.61 each on average; O2's p orbital along the axis of Vzz holds 1.53 electrons, and the two across it 1.62 each on average. These counts move charge from anions to cations, so they compare only between sites with like neighbours, and to about 0.03 electron. In our tests an imbalance of under 0.2 electron followed the gradient poorly.", "The remaining notes are on the crystal's structure and ground state.", "The magnetic order is undecided, since the lowest states are too close to rank with confidence."]}, "run_times": {"this_property": ["Our DFT code, r²SCAN+U single point with electric field gradients (12 atoms, 256 k-points, spin-polarised): 10 s on 16 vCPUs (AMD EPYC).", "Our DFT code, r²SCAN+U single point (12 atoms, 256 k-points, spin-polarised): 16 s on 16 vCPUs (AMD EPYC).", "Together these used 6.9 vCPU-minutes."]}}